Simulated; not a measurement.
{"material": "HfO2 with Ca on 3.12% of the cation sites and compensating vacancies on 1.56% of the O sites, as a (111) film at 0% biaxial strain", "wanted": "its permittivity, stiffness and piezoelectric constants", "series": ["Fluorite oxides with 1 Ca on cation sites and 1 anion vacancy, in a cell of 32 formula units, as a (111) film at 0% strain: the host changes", "HfO2 with 1 X on cation sites and 1 anion vacancy, in a cell of 32 formula units, as a (111) film at 0% strain: the element X changes", "HfO2 with n Ca on cation sites and n anion vacancies, in a cell of 32 formula units, as a (111) film at 0% strain: the number n changes", "HfO2 with 1 Ca on cation sites and 1 anion vacancy, in a cell of 32 formula units, as a (111) film: the strain changes"], "method": "Plane-wave PAW DFT in our DFT code, at 0 K, in a neutral periodic cell of 32 formula units, Hf31CaO63, with a smooth cutoff centred at 570 eV (510 in HSE06). Structures were searched with the learned potential PET-MAD, and relaxed on the forces of r²SCAN+rVV10. The cations are in one fixed quasi-random arrangement. Vacancies and guest anions are on the lowest sites that a search of each stress-free phase found. The search for the tetragonal phase leans against forms in which Hf and Zr lose their eighth bond, so such a form can lie lower. The film is a bulk cell with no surfaces, whose plane is held at this strain from the same composition's stress-free polar phase (positive is tensile). It can stretch and shear out of that plane. The other phases are clamped to that plane, each in the lowest of the orientations that fit it best. One that wasn't found may last in an orientation that fits less well. Values in r²SCAN, PBEsol and LDA are each relaxed again in that functional, on its own lattice. Gaps are between the last filled and the first empty level on four k-points that include Γ, after a search for lower electronic states, and HSE06's are on the r²SCAN+rVV10 structures. Optical permittivities and Born charges are by perturbation theory, on k-points that our DFT code refines. The ions' harmonic response, the stiffness and the Berry phases are by finite differences on the k-point (¼, ¼, ¼).", "definitions": "Permittivities are relative and at fixed strain, stiffnesses are at fixed field, and piezoelectric constants are the proper ones. All are those of one domain, with no part from moving walls, hopping defects or a change of phase. Axes 1, 2 and 3 are x, y and z, which lie along or near each cell's a, b and c. In the polar phase a is the long axis, and c points along the polarisation as counted from the fluorite structure. The tetragonal phase has a cell like the fluorite's, and its fourfold axis is that of its largest shift, which is usually a. d33f is along the normal of the film, with the plane across it clamped. A mean is a third of the trace. Stiffnesses are the slopes of the stress in the strained state, and C13 is that of σ3. The effective polar frequency is that at which one vibration with all the Born charges' strength would give the ions' part of the permittivity. The shifts are means along axis 3, for a field or a strain along it, and linearity is tested only there. Coordinations are Hoppe's effective ones.", "known_errors": ["Mean errors of r²SCAN+rVV10 against measurements at room temperature, with marks that were set beforehand: monoclinic and polar fluorites' static permittivity, 17% on 4 values (mark 25%); bulk yttria-stabilised zirconia's static permittivity, 21% on 4 values (mark 20%) and 44% on 1 change with doping, which misses; doped tetragonal and cubic films' static permittivity, 41% on 6 values (mark 25%), which misses; yttria-stabilised zirconia's optical permittivity, 9% on 1 value (mark 10%).", "For HfO2 and its alloys alone, the sizes were off by these amounts: static permittivity −31 to +145% (8 values).", "For ZrO2 and its alloys alone, the sizes were off by these amounts: static permittivity −11 to +27% (6 values); optical permittivity +9% (1 value).", "Laboratories differ by up to about half on these permittivities. Stiffnesses, piezoelectric constants, strained films and uncompensated vacancies weren't checked against measurements.", "Against denser k-meshes, in one or two doped cells, the semilocal permittivities, stiffnesses and e33 moved by 0.2% at most, and the shears' e by under 2%, but the one k-point splits tetragonal HfO2's two equal principal values by up to 6%.", "In 16 polar cells VASP, along our DFT code's patterns of shifts, differed on average by 2.9% in the ions' part of ε33, 3.7% in e33 and 0.6% in C33.", "In 3 doped hafnias, the standard deviation between two or three quasi-random arrangements was 0 to 2% in the monoclinic phase's mean static permittivity, 1 to 5% in the polar one's, 18 to 39% in the tetragonal one's and 7 to 43% in e33.", "In 5 doped zirconias, the standard deviation between two or three quasi-random arrangements was 0 to 1% in the monoclinic phase's mean static permittivity, 1 to 10% in the polar one's, 2 to 7% in the tetragonal one's and 3 to 32% in e33."], "doubts": ["Some of these results are doubtful; see the notes after them."], "phases": {"polar orthorhombic (Pca2₁)": {"mean_static_permittivity": {"r²SCAN+rVV10": 20.9, "r²SCAN": 21.6, "PBEsol": 22.2, "LDA": 21.0}, "static_permittivity_normal_to_the_film": {"r²SCAN+rVV10": 21.2, "r²SCAN": 21.9, "PBEsol": 22.6, "LDA": 21.4}, "static_permittivity_11_22_33": {"r²SCAN+rVV10": [18.7, 22.2, 21.8], "r²SCAN": [19.2, 23.0, 22.5], "PBEsol": [19.9, 24.0, 22.7], "LDA": [18.9, 22.8, 21.4]}, "mean_optical_permittivity": {"r²SCAN+rVV10": 4.67, "r²SCAN": 4.65, "PBEsol": 5.07, "LDA": 5.09}, "e33_C_per_m2": {"r²SCAN+rVV10": -1.3, "r²SCAN": -1.17, "PBEsol": -1.22, "LDA": -1.36}, "e31_C_per_m2": {"r²SCAN+rVV10": -1.36, "r²SCAN": -1.62, "PBEsol": -1.33, "LDA": -1.05}, "e32_C_per_m2": {"r²SCAN+rVV10": -1.43, "r²SCAN": -1.43, "PBEsol": -1.37, "LDA": -1.34}, "e15_C_per_m2": {"r²SCAN+rVV10": -0.2, "r²SCAN": -0.26, "PBEsol": -0.2, "LDA": -0.13}, "e24_C_per_m2": {"r²SCAN+rVV10": 0.58, "r²SCAN": 0.57, "PBEsol": 0.62, "LDA": 0.66}, "d33f_pm_per_V": {"r²SCAN+rVV10": -1.88, "r²SCAN": -2.14, "PBEsol": -1.83, "LDA": -1.47}, "C11_C22_C33_GPa": {"r²SCAN+rVV10": [394, 400, 397], "r²SCAN": [372, 399, 398], "PBEsol": [375, 382, 380], "LDA": [412, 402, 394]}, "C23_C13_C12_GPa": {"r²SCAN+rVV10": [131, 120, 153], "r²SCAN": [130, 111, 143], "PBEsol": [128, 118, 148], "LDA": [137, 135, 167]}, "C44_C55_C66_GPa": {"r²SCAN+rVV10": [93, 90, 128], "r²SCAN": [91, 84, 123], "PBEsol": [86, 84, 120], "LDA": [91, 92, 130]}, "gap_eV": {"r²SCAN+rVV10": 4.05, "r²SCAN": 4.13, "PBEsol": 3.65, "LDA": 3.59, "HSE06": 5.21}, "lattice_constants_A": {"r²SCAN+rVV10": [5.235, 5.025, 5.063], "r²SCAN": [5.25, 5.036, 5.078], "PBEsol": [5.232, 5.024, 5.061], "LDA": [5.185, 4.984, 5.016]}, "what_explains_them_in_r²SCAN+rVV10": {"volume_per_cation_site_A3": 33.29, "density_g_per_cm3": 10.258, "by_element": {"Ca": {"coordination": 5.9, "bond_A": 2.293, "bader_charge_e": 1.58, "mean_born_charge_e": 2.55, "shift_against_O_pm_per_MV_per_cm": 0.8, "shift_against_O_pm_per_percent_of_strain": -1.89}, "Hf": {"coordination": 6.7, "bond_A": 2.129, "bader_charge_e": 2.73, "mean_born_charge_e": 5.17, "shift_against_O_pm_per_MV_per_cm": 0.71, "shift_against_O_pm_per_percent_of_strain": -0.96}, "O": {"coordination": 3.4, "bond_A": 2.13, "bader_charge_e": -1.37, "mean_born_charge_e": -2.58}}, "mean_stress_in_the_plane_GPa": 0.2, "anions'_mean_polar_shift_A": 0.277, "vacancies'_and_guest_anions'_sites": [{"what": "anion vacancy", "bonded_sites": ["Ca", "Hf", "Hf"], "nearest_dopant_A": 2.0}], "effective_polar_frequency_per_cm": 307, "ions'_part_of_the_permittivity_33": {"linear": 17.2, "between fields of ±1 MV/cm": 17.2}, "with_the_ions_clamped": {"e33_C_per_m2": 0.58, "C33_GPa": 444}, "ions'_part_of_e33_C_per_m2": {"linear": -1.88, "between strains of ±0.5%": -1.88}}}, "tetragonal (P4₂/nmc)": {"orientation": "It has its fourfold axis at about 55° to the film's normal.", "mean_static_permittivity": {"r²SCAN+rVV10": 36.8, "r²SCAN": 37.2, "PBEsol": 39.6, "LDA": 30.9}, "static_permittivity_normal_to_the_film": {"r²SCAN+rVV10": 34.7, "r²SCAN": 34.7, "PBEsol": 36.3, "LDA": 36.4}, "static_permittivity's_principal_values": {"r²SCAN+rVV10": [20.8, 40.4, 49.3], "r²SCAN": [20.6, 40.4, 50.5], "PBEsol": [22.3, 41.9, 54.5], "LDA": [22.4, 29.6, 40.6]}, "mean_optical_permittivity": {"r²SCAN+rVV10": 4.69, "r²SCAN": 4.66, "PBEsol": 5.09, "LDA": 5.11}, "gap_eV": {"r²SCAN+rVV10": 4.64, "r²SCAN": 4.64, "PBEsol": 4.12, "LDA": 4.13, "HSE06": 5.8}, "lattice_constants_A": {"r²SCAN+rVV10": [5.165, 5.079, 5.065], "r²SCAN": [5.186, 5.09, 5.077], "PBEsol": [5.159, 5.079, 5.063], "LDA": [5.099, 5.03, 5.026]}, "share_of_Hf_and_Zr_with_eight_bonds_of_those_that_vacancies_allow": {"r²SCAN+rVV10": 0.37, "r²SCAN": 0.33, "PBEsol": 0.37, "LDA": 0.48}, "what_explains_them_in_r²SCAN+rVV10": {"angles_deg": [89.3, 90.8, 90.2], "volume_per_cation_site_A3": 33.21, "density_g_per_cm3": 10.282, "by_element": {"Ca": {"coordination": 6.5, "bond_A": 2.336, "bader_charge_e": 1.59, "mean_born_charge_e": 2.55, "shift_against_O_pm_per_MV_per_cm": 2.73}, "Hf": {"coordination": 6.6, "bond_A": 2.132, "bader_charge_e": 2.73, "mean_born_charge_e": 5.21, "shift_against_O_pm_per_MV_per_cm": 1.97}, "O": {"coordination": 3.4, "bond_A": 2.135, "bader_charge_e": -1.37, "mean_born_charge_e": -2.6}}, "mean_stress_in_the_plane_GPa": 0.1, "anions'_mean_tetragonal_shift_along_a_b_c_A": [0.27, 0.0, 0.0], "vacancies'_and_guest_anions'_sites": [{"what": "anion vacancy", "bonded_sites": ["Ca", "Hf", "Hf", "Hf"], "nearest_dopant_A": 2.0}], "effective_polar_frequency_per_cm": 218, "ions'_part_of_the_permittivity_33": {"linear": 37.8, "between fields of ±1 MV/cm": 48.8}}}, "monoclinic (P2₁/c)": {"orientation": "It has its long axis (when stress-free) at about 55° to the film's normal, its twofold axis at about 55° to the film's normal and the normal within its acute angle.", "mean_static_permittivity": {"r²SCAN+rVV10": 25.6, "r²SCAN": 25.6, "PBEsol": 25.5, "LDA": 23.5}, "static_permittivity_normal_to_the_film": {"r²SCAN+rVV10": 20.2, "r²SCAN": 20.3, "PBEsol": 20.8, "LDA": 20.0}, "static_permittivity's_principal_values": {"r²SCAN+rVV10": [15.2, 21.9, 39.5], "r²SCAN": [15.5, 22.6, 38.8], "PBEsol": [16.0, 22.8, 37.6], "LDA": [15.5, 21.4, 33.7]}, "mean_optical_permittivity": {"r²SCAN+rVV10": 4.5, "r²SCAN": 4.47, "PBEsol": 4.87, "LDA": 4.9}, "gap_eV": {"r²SCAN+rVV10": 4.27, "r²SCAN": 4.36, "PBEsol": 3.87, "LDA": 3.81, "HSE06": 5.43}, "lattice_constants_A": {"r²SCAN+rVV10": [5.053, 5.159, 5.391], "r²SCAN": [5.065, 5.173, 5.414], "PBEsol": [5.055, 5.16, 5.392], "LDA": [5.014, 5.12, 5.335]}, "what_explains_them_in_r²SCAN+rVV10": {"angles_deg": [85.0, 88.4, 90.5], "volume_per_cation_site_A3": 34.99, "density_g_per_cm3": 9.761, "by_element": {"Ca": {"coordination": 5.7, "bond_A": 2.28, "bader_charge_e": 1.58, "mean_born_charge_e": 2.57, "shift_against_O_pm_per_MV_per_cm": 0.54}, "Hf": {"coordination": 6.2, "bond_A": 2.11, "bader_charge_e": 2.73, "mean_born_charge_e": 5.16, "shift_against_O_pm_per_MV_per_cm": 0.52}, "O": {"coordination": 3.2, "bond_A": 2.116, "bader_charge_e": -1.37, "mean_born_charge_e": -2.58}}, "mean_stress_in_the_plane_GPa": 2.4, "vacancies'_and_guest_anions'_sites": [{"what": "anion vacancy", "bonded_sites": ["Ca", "Hf", "Hf"], "nearest_dopant_A": 2.1}], "effective_polar_frequency_per_cm": 266, "ions'_part_of_the_permittivity_33": {"linear": 12.8, "between fields of ±1 MV/cm": 12.9}}}}, "r²SCAN+rVV10_structure_of_the_polar_phase": {"cell_A": [[10.47, 0.007, -0.001], [-0.001, 10.049, -0.001], [-0.001, 0.007, 10.126]], "fractional_positions": {"Ca": "0.9880 0.9923 0.9949", "Hf": "0.9822 0.9906 0.5018; 0.0146 0.7593 0.7526; 0.0146 0.7591 0.2493; 0.9835 0.4872 0.9975; 0.9815 0.4954 0.5038; 0.0149 0.2586 0.7466; 0.0097 0.2673 0.2682; 0.7674 0.9895 0.7495; 0.7682 0.9904 0.2480; 0.7365 0.7607 0.0016; 0.7331 0.7601 0.5002; 0.7652 0.4902 0.7513; 0.7654 0.4933 0.2483; 0.7324 0.2553 0.0006; 0.7301 0.2565 0.5000; 0.4826 0.9889 0.0009; 0.4817 0.9895 0.5009; 0.5173 0.7583 0.7505; 0.5161 0.7597 0.2511; 0.4888 0.4949 0.9987; 0.4831 0.4916 0.4983; 0.5175 0.2575 0.7485; 0.5161 0.2573 0.2502; 0.2635 0.9863 0.7539; 0.2633 0.9885 0.2531; 0.2328 0.7574 0.0004; 0.2315 0.7585 0.5004; 0.2661 0.4938 0.7465; 0.2658 0.4914 0.2464; 0.2516 0.2630 0.9893; 0.2351 0.2574 0.4985", "O": "0.8639 0.8491 0.8703; 0.8817 0.8532 0.6239; 0.8672 0.8565 0.3773; 0.8740 0.8427 0.1307; 0.9342 0.5849 0.8192; 0.8145 0.5902 0.5710; 0.9321 0.5888 0.3215; 0.8147 0.5838 0.0653; 0.8673 0.3504 0.8762; 0.8812 0.3554 0.6252; 0.8646 0.3565 0.3784; 0.8887 0.3527 0.1279; 0.9287 0.0914 0.7973; 0.8115 0.0860 0.5611; 0.9364 0.0891 0.3160; 0.8163 0.0978 0.0782; 0.6156 0.8951 0.8766; 0.6310 0.8942 0.6251; 0.6155 0.8945 0.3757; 0.6306 0.8974 0.1253; 0.6820 0.6583 0.8193; 0.5646 0.6605 0.5677; 0.6828 0.6600 0.3193; 0.5667 0.6613 0.0715; 0.6170 0.3945 0.8737; 0.6321 0.3943 0.6245; 0.6154 0.3949 0.3742; 0.6357 0.3928 0.1246; 0.6798 0.1576 0.8209; 0.5639 0.1589 0.5704; 0.6817 0.1600 0.3198; 0.5602 0.1602 0.0688; 0.3693 0.8532 0.8768; 0.3806 0.8548 0.6272; 0.3664 0.8533 0.3768; 0.3836 0.8556 0.1260; 0.4336 0.5904 0.8189; 0.3159 0.5897 0.5683; 0.4314 0.5880 0.3161; 0.3148 0.5840 0.0666; 0.3717 0.3582 0.8691; 0.3836 0.3539 0.6214; 0.3643 0.3550 0.3708; 0.3887 0.3568 0.1210; 0.4254 0.0945 0.8256; 0.3137 0.0896 0.5728; 0.4307 0.0897 0.3214; 0.3013 0.0888 0.0718; 0.1253 0.8838 0.8707; 0.1302 0.8963 0.6247; 0.1155 0.8937 0.3771; 0.1378 0.8842 0.1311; 0.1815 0.6545 0.8209; 0.0660 0.6605 0.5720; 0.1837 0.6575 0.3220; 0.0697 0.6476 0.0760; 0.1211 0.3925 0.8757; 0.1340 0.3938 0.6243; 0.1158 0.3998 0.3765; 0.1325 0.3577 0.1231; 0.1723 0.1516 0.8352; 0.0646 0.1642 0.5638; 0.1786 0.1593 0.3174"}}, "notes_on_the_results": {"doubts": ["In every method the tetragonal cell has distorted with the cell's own period, and only 33 to 48% of the Hf and Zr that could have eight bonds keep them. That can halve its permittivity.", "The tetragonal phase's ions don't respond linearly to fields of ±1 MV/cm in r²SCAN+rVV10, so its linear values may hold only for much smaller ones.", "In every method the monoclinic cell lies 25 to 29% of the way from the pure phase to the polar phase or the tetragonal phase, so its permittivity can be far from an undistorted one's."]}, "run_times": ["one phase's search with PET-MAD, and its r²SCAN+rVV10 relaxations in our DFT code, 6 runs (95 atoms): 601 to 2,834 s each on 4 vCPUs (AMD EPYC).", "one phase's r²SCAN+rVV10 relaxations in our DFT code as a clamped film, with starts and steps from PET-MAD, 3 runs (95 atoms): 129 to 580 s each on 8 vCPUs (AMD EPYC).", "r²SCAN+rVV10 relaxations and responses to fields and strains, for 3 phases, in our DFT code (95 atoms): 3,580 s on 16 vCPUs (AMD EPYC).", "the phases relaxed again in r²SCAN, in our DFT code, with steps from PET-MAD (95 atoms): 214 s on 8 vCPUs (AMD EPYC).", "r²SCAN relaxations and responses to fields and strains, for 3 phases, in our DFT code (95 atoms): 1,868 s on 16 vCPUs (AMD EPYC).", "the phases relaxed again in PBEsol, in our DFT code, with steps from PET-MAD (95 atoms): 287 s on 8 vCPUs (Intel Xeon).", "PBEsol relaxations and responses to fields and strains, for 3 phases, in our DFT code (95 atoms): 1,063 s on 16 vCPUs (AMD EPYC).", "the phases relaxed again in LDA, in our DFT code, with steps from PET-MAD (95 atoms): 302 s on 8 vCPUs (AMD EPYC).", "LDA relaxations and responses to fields and strains, for 3 phases, in our DFT code (95 atoms): 1,243 s on 16 vCPUs (AMD EPYC).", "HSE06 single points in our DFT code, with a search for lower electronic states (95 atoms): 756 s on 16 vCPUs (AMD EPYC)."]}